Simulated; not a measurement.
{"formula": "ZnSO4·7H2O", "space_group": "P2_12_12_1", "property": "relaxed structure and ground state", "method": {"name": "rVV10", "program": "VASP 6.6.1", "in_general": "The crystal is relaxed with density functional theory in VASP, a plane-wave PAW code, using rVV10, a nonlocal van der Waals functional, with spin. DFT starts from a learned potential's guess (PET-MAD or PET-OMat) where that lies near the starting structure, and from the starting structure too where the guess goes far. A few collinear magnetic orders are tried wherever a moment survives, and the relaxation keeps the starting symmetry unless such an order lowers it. All this is at 0 K, for perfectly ordered crystals, without zero-point energy, spin–orbit coupling or a Hubbard U. VASP gives the energies, forces and stresses, and our own optimiser moves the atoms and the cell, with the stress corrected for the finite cutoff."}, "structure": {"cell": {"a": 6.71, "b": 11.877, "c": 12.001}, "sites": [["Zn", "4a", 0.0402, 0.0831, 0.3953], ["H", "4a", -0.013, 0.5165, 0.3667], ["H", "4a", 0.0126, 0.8968, 0.5258], ["H", "4a", 0.0244, 0.638, 0.8858], ["H", "4a", 0.0517, 0.5673, 0.4826], ["H", "4a", 0.1019, 0.269, 0.2771], ["H", "4a", 0.133, 0.7668, 0.1979], ["H", "4a", 0.0881, 0.9051, -0.0044], ["H", "4a", 0.2259, 0.5826, 0.9372], ["H", "4a", 0.1619, 0.779, 0.9644], ["H", "4a", 0.1957, 0.8788, 0.4451], ["H", "4a", 0.1847, 0.4204, 0.7261], ["H", "4a", 0.1973, 0.9198, 0.7212], ["H", "4a", 0.2417, 0.5436, 0.6811], ["H", "4a", 0.2548, 0.953, 0.2456], ["S", "4a", 0.0023, 0.2223, 0.8256], ["O", "4a", -0.0006, 0.2463, 0.3323], ["O", "4a", 0.0172, 0.3492, 0.8265], ["O", "4a", 0.0664, 0.5002, 0.4346], ["O", "4a", 0.0723, 0.1758, 0.9342], ["O", "4a", 0.0644, 0.9173, 0.4517], ["O", "4a", 0.1087, 0.6321, 0.9533], ["O", "4a", 0.1326, 0.1773, 0.7315], ["O", "4a", 0.2082, 0.687, 0.6952], ["O", "4a", 0.1912, 0.0287, 0.2414], ["O", "4a", 0.1849, 0.8602, 0.9513], ["O", "4a", 0.2426, 0.5384, 0.1674]], "relaxed_in": "rVV10", "starting_structure": "a measured one from the Crystallography Open Database", "before_relaxation": {"space_group": "P2_12_12_1", "cell": {"a": 6.772, "b": 11.728, "c": 11.973}, "sites": [["Zn", "4a", 0.0399, 0.0777, 0.3939], ["H", "4a", 0.015, 0.518, 0.374], ["H", "4a", 0.026, 0.885, 0.496], ["H", "4a", 0.038, 0.631, 0.903], ["H", "4a", 0.06, 0.568, 0.475], ["H", "4a", 0.085, 0.254, 0.271], ["H", "4a", 0.092, 0.754, 0.193], ["H", "4a", 0.122, 0.904, 0.005], ["H", "4a", 0.176, 0.585, 0.945], ["H", "4a", 0.186, 0.81, 0.965], ["H", "4a", 0.197, 0.871, 0.432], ["H", "4a", 0.21, 0.436, 0.714], ["H", "4a", 0.216, 0.912, 0.724], ["H", "4a", 0.238, 0.542, 0.695], ["H", "4a", 0.246, 0.964, 0.25], ["S", "4a", 0.0092, 0.2266, 0.817], ["O", "4a", 0.0047, 0.2392, 0.3293], ["O", "4a", 0.0171, 0.3511, 0.814], ["O", "4a", 0.0657, 0.5097, 0.4376], ["O", "4a", 0.0737, 0.1851, 0.9247], ["O", "4a", 0.0737, 0.9147, 0.4512], ["O", "4a", 0.1091, 0.627, 0.96], ["O", "4a", 0.1369, 0.1803, 0.7287], ["O", "4a", 0.1924, 0.6886, 0.7047], ["O", "4a", 0.1939, 0.0288, 0.2485], ["O", "4a", 0.2032, 0.8642, 0.964], ["O", "4a", 0.2269, 0.5318, 0.1726]]}}, "values": {"volume_Å3_per_atom": 8.86, "density_g_per_cm3": 2.0, "formation_energy_eV_per_atom": -1.159, "band_gap_eV": 4.57, "least_direct_gap_eV": 4.57, "magnetic_order": "none"}, "measured": ["The calculation began from the structure of COD 9017540 (Anderson et al., Mineralogical Magazine, 2005)."], "notes_on_the_results": {"notes": ["Relaxed ZnSO₄·7H₂O: space group P2_12_12_1, 108 atoms in the primitive cell, 8.86 Å³ per atom, 2.00 g/cm³", "Neighbours: Zn has 6 O at 2.07 to 2.20 Å [ZnO₆ octahedron, angles 86 to 98°]. H1, H2, H3, H4, H6, H9, H11 and H12 have 1 O at 0.99 to 1.00 Å, and face 1 O at 1.75 to 1.87 Å (O–H···O 159 to 172°). H5, H7, H8, H10, H13 and H14 have 1 O at 0.99 to 1.00 Å, and face 1 O at 1.69 to 1.75 Å (O–H···O 170 to 176°). S has 4 O (2 at 1.49, 1 at 1.51 and 1 at 1.53 Å). O1, O5, O6, O9, O10 and O11 have 2 H at 0.99 to 1.00 Å (104 to 110° apart) and 1 Zn at 2.07 to 2.20 Å. O2, O4, O7 and O8 have 1 S at 1.49 to 1.53 Å. O3 has 2 H at 0.99 Å (106° apart).", "The strongest bonds, judged by their lengths, form separate ZnO₆H₁₂, SO₄ and H₂O groups, and the shortest contact between those is H–O at 1.69 Å. Between atoms other than H it is O–O at 2.68 Å.", "DFT ends in this structure both from the starting structure and from a learned potential's guess.", "Formation energy: −1.159 eV per atom, from hcp Zn (space group P6_3/mmc), H₂ molecules, orthorhombic S₈ (space group Fddd) and O₂ molecules.", "Magnetism: no moments survive from a start with parallel spins.", "Band gap (rVV10): 4.57 eV, direct, at Γ."]}, "run_times": {"this_calculation": ["The learned potential PET-MAD, first guess at the structure, which DFT may not use (108 atoms): 69 s on 4 vCPUs (Intel Xeon).", "VASP, rVV10 single point, 2 runs (108 atoms, 8 k-points, spin-polarised, light settings): 9.8 to 13 min each on 32 vCPUs.", "The learned potential PET-OMat, finite-difference Hessian to precondition DFT's relaxation, 4 runs (108 atoms): 42 to 69 s each on 4 vCPUs, summing to 3.8 min.", "VASP, rVV10 relaxation, 3 runs (108 atoms): from 29 min (8 k-points, 6 steps) to 74 min (4 k-points, 19 steps) on 32 vCPUs (AMD EPYC), summing to 2.4 h.", "VASP, rVV10 relaxation, unconverged (108 atoms, 4 k-points, 26 steps): 2.1 h on 32 vCPUs (AMD EPYC).", "VASP, rVV10 single point with band energies (108 atoms, 12 k-points, bands at 50 k-points): 52 min on 32 vCPUs (AMD EPYC).", "Together these used 183 vCPU-hours."]}}